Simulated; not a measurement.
{"material": "amorphous SiO₂/largely crystalline HfO₂ with an oxide layer of 75% P and 25% Nb", "family": "dipole layers between amorphous silica and largely crystalline hafnia", "design": {"dopant": "Nb", "codopant": "P", "share": 75}, "added_cations_1e14_per_cm2": {"Nb": 1.81, "P": 5.44}, "method": "Learned potentials made this structure. NEP89 quenched the two films, and PET-MAD relaxed them, and then, with every mass set to 25 u, melted the middle of the stack at 5000 K, held it at 3200 K for 4.5 ps, cooled it to 1400 K in 9 ps and then to 100 K, and relaxed it. r²SCAN at 500 eV (PAW, Γ point, dipole correction) then relaxed it for up to 12 steps, towards 0.12 eV/Å. Atoms tagged 0 stayed where the potentials put them, and those tagged 2 moved as one body. The undoped stacks' and crystalline oxides' values were calculated beforehand in the DFT code, with the same PAW files. A threshold shift is the vacuum step of a blank, which is the same stack with a layer of HfO₂, less this stack's. Each film's order is measured by the strongest Bragg peak of its outermost 12 cations, which is 1 in a perfect crystal. With only that many atoms, even a glass has a sizeable peak by chance. They are mostly atoms that are held during the melt, so either film can be less ordered nearer the layer. A cell counts only if a chain of bonds to oxygen joins the silica to the hafnia. By our own rule, a bond is within 1.25 times the sum of two covalent radii, or 3.1 Å for Ag, Cd, Hg, Tl, Pb, Bi and Po. This test wasn't applied to the blank's cells, or to those of the check against measurements. In trials with P alone, no chain of bonds joined the silica to the hafnia in 3 of 16 cells. The shift of such a cell is that of two separate faces with the oxide between them, and not of a bonded gate stack.", "check_against_measurements": "This method missed its check: for six elements, differences between mean shifts were 0.32 V off, where 0.25 was allowed and predicting no change gives 0.44. That supports a large change's direction, and not its size. The other quantities are unchecked. No measured shift was compared for Nb. No measured shift was compared for P.", "limits": "There is no silicon channel, gate metal or fixed charge, and the layer was put at the interface by hand. The potentials have no explicit long-range electrostatics. PET-MAD's energies favour large dipoles more than r²SCAN's do, so it probably exaggerates differences between layers. The slab's free faces can set its gap. The melt's height is fixed by an assumed volume for each oxide, which the added thickness mostly repeats.", "zero_of_the_shifts": "The blank only adds HfO₂ to HfO₂, which should shift nothing, yet its vacuum step lies 0.26 ± 0.05 V from that of the stack with no layer, for an unknown cause. So the zero of these shifts is unsure by about that much, and those from the blank were mostly more negative than the measured ones.", "threshold_shift_of_all_cells_V": {"mean": -0.595, "standard_error": 0.086, "cells": 114, "mean_from_the_stack_with_no_layer": -0.318}, "r2SCAN": {"vacuum_step_hafnia_less_silica_eV": 0.397, "slab_gap_eV": 3.118, "highest_filled_state_shares": {"O": 0.97, "Si": 0.0, "Hf": 0.01, "P": 0.01, "Nb": 0.0}, "lowest_empty_state_shares": {"O": 0.3, "Si": 0.03, "Hf": 0.0, "P": 0.02, "Nb": 0.65}, "threshold_shift_V": -2.041, "largest_force_left_eV_per_angstrom": 0.635, "dopants": {"Nb": {"effective_coordination_number": 4.82, "oxygen_bond_angstrom": 1.931, "share_of_its_oxygens_on_Si": 0.18, "share_of_its_oxygens_on_Hf": 0.45}, "P": {"effective_coordination_number": 3.91, "oxygen_bond_angstrom": 1.538, "share_of_its_oxygens_on_Si": 0.12, "share_of_its_oxygens_on_Hf": 0.71}}, "strongest_Bragg_peak_of_the_outermost": {"Hf": 1.0, "Si": 0.64}, "fewest_bonds_to_cut_to_part_the_films": 2, "Si_O_Si_bridges": 45, "oxygens_on_one_Si": 5, "O_O_bonds": 0}, "structure_from_the_learned_potentials": {"cell_angstrom": [10.5, 10.5, 30.0], "elements": "O Si Si O O Si Si O O Si O O Si O O O O O Si O O O O O O O O O Si O O Si O O O Si Si O O O Si O O O Si O O Si O O Si Si Si O Si O O O O Si O O Si Si Si O Si Si O O O O O O Hf O Hf Hf O O O O Hf Hf O Hf O O O O O O Hf Hf O O Hf Hf O O Hf O O Hf Hf O O O O Hf Hf O O Hf O O Hf O O O O O Hf O O Hf O Hf O Hf O O O O Hf O O O Hf O O O O Hf O O O O O P O O O P O O P P P Nb O O O O O O P Nb O O O O", "tags": "0111010000010110100011110101010100000000111101111010001110010101110110011122112221212211122212112211221222211112112111221212121112222212112211211111111111111111111111111111", "positions_angstrom": [[0.079, 10.281, 7.548], [7.522, 2.877, 11.488], [6.993, 5.6, 10.617], [1.177, 3.548, 9.718], [1.404, 2.57, 7.344], [6.526, 3.222, 8.942], [5.028, 10.358, 6.912], [2.867, 2.865, 5.234], [10.083, 4.404, 7.568], [9.795, 4.608, 5.956], [2.537, 8.238, 8.317], [7.671, 2.529, 9.895], [1.362, 2.436, 5.723], [10.109, 1.084, 14.293], [4.654, 0.458, 10.932], [9.0, 10.304, 5.389], [7.855, 6.878, 10.111], [5.268, 10.115, 8.492], [1.043, 3.939, 8.144], [8.203, 4.44, 5.605], [8.706, 9.168, 9.11], [5.692, 6.232, 11.354], [0.772, 2.382, 12.115], [8.858, 8.561, 11.722], [4.459, 1.349, 6.609], [9.89, 8.902, 14.111], [0.972, 0.906, 5.332], [4.413, 8.293, 10.187], [0.024, 10.211, 5.911], [1.484, 4.822, 11.946], [4.045, 9.175, 6.38], [4.695, 2.092, 10.936], [6.815, 3.069, 7.388], [0.403, 8.743, 5.39], [2.076, 5.134, 7.749], [9.358, 0.05, 8.6], [3.682, 5.298, 7.971], [0.218, 3.483, 5.196], [10.279, 6.094, 5.507], [7.656, 1.917, 5.27], [4.314, 6.754, 10.687], [0.708, 7.462, 12.392], [7.733, 4.514, 11.601], [3.303, 2.866, 11.338], [0.621, 7.326, 6.13], [3.909, 5.648, 9.547], [5.974, 2.53, 11.899], [5.197, 9.706, 10.055], [6.664, 9.334, 10.64], [2.228, 7.192, 5.919], [10.18, 8.674, 12.585], [4.264, 2.882, 6.08], [7.805, 0.562, 6.134], [8.265, 0.832, 7.679], [10.113, 1.519, 12.795], [5.121, 2.57, 9.435], [6.557, 4.811, 9.274], [6.435, 10.212, 6.13], [4.238, 3.925, 7.338], [1.605, 6.382, 11.57], [4.31, 6.599, 7.218], [1.16, 6.571, 10.009], [3.308, 7.849, 6.928], [1.744, 3.367, 11.24], [1.142, 7.788, 8.961], [10.082, 0.787, 9.867], [7.058, 3.302, 5.818], [7.983, 8.466, 10.376], [3.144, 6.788, 11.794], [5.545, 3.432, 5.201], [0.199, 7.421, 7.714], [8.66, 2.024, 12.285], [5.442, 7.866, 16.766], [4.533, 5.092, 19.12], [4.194, 3.802, 23.278], [0.312, 3.805, 24.753], [5.917, 9.329, 20.699], [2.972, 0.316, 19.531], [5.609, 5.557, 22.795], [3.079, 5.552, 22.99], [2.754, 0.301, 24.801], [4.31, 0.104, 21.114], [6.857, 2.051, 24.379], [0.105, 5.477, 20.545], [8.331, 5.552, 22.991], [6.858, 9.05, 24.379], [3.644, 2.561, 15.342], [3.182, 3.477, 17.493], [6.907, 4.032, 21.015], [8.003, 7.3, 24.802], [5.562, 3.805, 24.75], [5.606, 2.055, 22.793], [0.048, 3.882, 17.197], [1.608, 9.05, 24.38], [0.345, 5.868, 16.924], [2.142, 5.568, 20.338], [1.608, 5.551, 24.381], [4.195, 7.302, 23.28], [0.731, 0.196, 19.032], [9.783, 3.776, 21.202], [1.608, 2.051, 24.379], [0.312, 0.305, 24.752], [6.443, 2.151, 16.458], [9.445, 3.802, 23.279], [9.444, 7.304, 23.279], [0.312, 7.306, 24.755], [0.357, 2.056, 22.795], [8.954, 8.992, 19.55], [9.052, 5.681, 19.3], [4.461, 1.606, 17.003], [5.855, 5.638, 20.647], [3.08, 9.051, 22.991], [2.1, 2.022, 20.338], [4.956, 5.95, 17.28], [8.004, 0.301, 24.801], [9.652, 10.454, 17.045], [0.11, 2.08, 20.607], [4.31, 3.704, 21.155], [2.753, 7.299, 24.803], [3.08, 2.054, 22.99], [9.898, 7.271, 21.203], [8.33, 9.052, 22.99], [2.932, 7.302, 19.598], [2.754, 3.801, 24.804], [4.395, 7.258, 21.042], [9.444, 0.303, 23.277], [6.864, 0.516, 20.691], [6.022, 2.337, 20.54], [9.858, 0.349, 21.24], [4.193, 0.303, 23.278], [5.562, 0.306, 24.751], [0.359, 5.556, 22.796], [8.33, 2.053, 22.989], [5.561, 7.305, 24.754], [0.096, 9.092, 20.585], [0.358, 9.055, 22.795], [0.628, 1.877, 17.087], [4.488, 1.971, 19.096], [6.859, 5.551, 24.38], [5.609, 9.055, 22.796], [7.043, 7.451, 20.89], [3.233, 6.848, 17.785], [8.004, 3.801, 24.803], [3.019, 3.778, 19.578], [0.792, 3.896, 19.064], [0.691, 9.034, 9.98], [8.614, 3.518, 16.845], [1.491, 3.916, 15.676], [1.93, 10.259, 14.96], [5.516, 9.054, 17.708], [0.224, 10.32, 12.019], [4.438, 9.08, 18.913], [6.496, 6.4, 18.713], [2.991, 3.819, 15.944], [2.13, 9.053, 20.271], [2.996, 0.468, 17.604], [0.088, 7.298, 17.399], [0.806, 10.499, 10.482], [7.108, 3.293, 17.228], [8.13, 7.326, 19.215], [0.756, 8.33, 16.49], [6.958, 3.0, 18.714], [0.685, 7.422, 18.861], [3.786, 5.09, 15.695], [9.071, 7.52, 17.4], [6.756, 9.007, 18.615], [10.313, 0.935, 17.994], [0.319, 9.998, 15.412], [2.093, 0.638, 10.345], [9.432, 1.807, 18.893], [6.374, 4.572, 16.79], [5.448, 10.314, 16.892]]}, "structure_after_r2SCAN": {"cell_angstrom": [10.5, 10.5, 30.0], "elements": "O Si Si O O Si Si O O Si O O Si O O O O O Si O O O O O O O O O Si O O Si O O O Si Si O O O Si O O O Si O O Si O O Si Si Si O Si O O O O Si O O Si Si Si O Si Si O O O O O O Hf O Hf Hf O O O O Hf Hf O Hf O O O O O O Hf Hf O O Hf Hf O O Hf O O Hf Hf O O O O Hf Hf O O Hf O O Hf O O O O O Hf O O Hf O Hf O Hf O O O O Hf O O O Hf O O O O Hf O O O O O P O O O P O O P P P Nb O O O O O O P Nb O O O O", "tags": "0111010000010110100011110101010100000000111101111010001110010101110110011122112221212211122212112211221222211112112111221212121112222212112211211111111111111111111111111111", "positions_angstrom": [[0.079, 10.281, 7.548], [7.542, 2.888, 11.478], [7.05, 5.628, 10.659], [1.183, 3.576, 9.708], [1.404, 2.57, 7.344], [6.557, 3.288, 8.946], [5.028, 10.358, 6.912], [2.867, 2.865, 5.234], [10.083, 4.404, 7.568], [9.795, 4.608, 5.956], [2.537, 8.238, 8.317], [7.687, 2.567, 9.874], [1.362, 2.436, 5.723], [10.082, 1.199, 14.228], [4.673, 0.492, 10.892], [9.0, 10.304, 5.389], [7.941, 6.939, 10.295], [5.268, 10.115, 8.492], [1.043, 3.939, 8.144], [8.203, 4.44, 5.605], [8.733, 9.189, 9.201], [5.702, 6.213, 11.346], [0.792, 2.428, 12.053], [8.919, 8.714, 11.887], [4.459, 1.349, 6.609], [10.309, 9.074, 14.231], [0.972, 0.906, 5.332], [4.484, 8.288, 10.151], [0.024, 10.211, 5.911], [1.523, 4.863, 11.934], [4.045, 9.175, 6.38], [4.717, 2.124, 10.925], [6.815, 3.069, 7.388], [0.403, 8.743, 5.39], [2.076, 5.134, 7.749], [9.358, 0.05, 8.6], [3.682, 5.298, 7.971], [0.218, 3.483, 5.196], [10.279, 6.094, 5.507], [7.656, 1.917, 5.27], [4.34, 6.76, 10.676], [0.714, 7.501, 12.386], [7.766, 4.516, 11.615], [3.325, 2.898, 11.306], [0.621, 7.326, 6.13], [3.923, 5.647, 9.541], [5.994, 2.543, 11.88], [5.239, 9.721, 10.065], [6.698, 9.376, 10.697], [2.228, 7.192, 5.919], [10.292, 8.779, 12.703], [4.264, 2.882, 6.08], [7.805, 0.562, 6.134], [8.265, 0.832, 7.679], [10.139, 1.575, 12.737], [5.143, 2.657, 9.436], [6.662, 4.886, 9.259], [6.435, 10.212, 6.13], [4.238, 3.925, 7.338], [1.616, 6.424, 11.571], [4.31, 6.599, 7.218], [1.162, 6.598, 10.009], [3.308, 7.849, 6.928], [1.775, 3.412, 11.224], [1.138, 7.81, 8.966], [10.108, 0.819, 9.831], [7.058, 3.302, 5.818], [8.047, 8.534, 10.531], [3.156, 6.847, 11.764], [5.545, 3.432, 5.201], [0.199, 7.421, 7.714], [8.679, 1.994, 12.185], [6.664, 9.1, 16.764], [5.469, 6.341, 19.103], [5.278, 4.917, 23.25], [1.396, 4.92, 24.725], [6.973, 10.421, 20.699], [4.089, 1.359, 19.408], [6.694, 6.672, 22.768], [4.164, 6.667, 22.962], [3.838, 1.416, 24.773], [5.379, 1.232, 21.09], [7.942, 3.166, 24.351], [1.162, 6.576, 20.512], [9.415, 6.668, 22.963], [7.943, 10.166, 24.351], [4.911, 3.676, 15.439], [4.288, 4.589, 17.542], [7.972, 5.069, 20.715], [9.087, 8.416, 24.774], [6.647, 4.92, 24.723], [6.691, 3.17, 22.765], [1.186, 4.802, 17.158], [2.693, 10.165, 24.352], [1.356, 6.768, 16.886], [3.196, 6.583, 20.371], [2.693, 6.666, 24.353], [5.28, 8.418, 23.252], [1.926, 1.053, 18.824], [10.839, 4.878, 21.177], [2.693, 3.166, 24.351], [1.397, 1.42, 24.724], [7.617, 3.399, 15.923], [10.53, 4.917, 23.251], [10.529, 8.419, 23.251], [1.396, 8.422, 24.727], [1.442, 3.171, 22.767], [10.196, 10.067, 19.433], [10.062, 6.747, 19.329], [5.835, 2.828, 17.132], [6.896, 6.714, 20.603], [4.165, 10.166, 22.963], [3.102, 3.036, 20.255], [6.098, 7.174, 17.278], [9.088, 1.416, 24.773], [10.706, 11.453, 16.943], [1.149, 3.19, 20.559], [5.398, 4.866, 21.137], [3.838, 8.414, 24.775], [4.164, 3.169, 22.962], [10.931, 8.384, 21.145], [9.414, 10.168, 22.963], [4.029, 8.263, 19.564], [3.839, 4.916, 24.776], [5.489, 8.39, 21.014], [10.528, 1.418, 23.25], [7.942, 1.606, 20.663], [7.018, 3.363, 20.567], [10.992, 1.438, 21.184], [5.278, 1.418, 23.25], [6.646, 1.421, 24.723], [1.444, 6.672, 22.768], [9.415, 3.168, 22.961], [6.646, 8.42, 24.726], [1.261, 10.192, 20.564], [1.443, 10.17, 22.767], [1.804, 2.832, 17.014], [5.455, 3.094, 19.218], [7.943, 6.666, 24.352], [6.693, 10.17, 22.768], [8.124, 8.555, 20.937], [4.411, 8.155, 17.713], [9.089, 4.916, 24.775], [4.071, 4.821, 19.588], [1.837, 4.948, 19.041], [0.715, 9.067, 9.981], [9.73, 4.554, 16.81], [2.676, 4.93, 15.67], [2.216, 10.982, 14.495], [6.772, 10.254, 17.743], [0.289, 10.43, 11.995], [5.657, 10.302, 18.898], [7.567, 7.518, 18.754], [4.17, 4.896, 15.981], [3.27, 10.035, 20.205], [4.334, 1.627, 17.495], [1.12, 8.175, 17.408], [0.839, 10.546, 10.449], [8.178, 4.374, 16.927], [9.257, 8.44, 19.346], [1.785, 9.17, 16.445], [7.644, 3.756, 18.279], [1.778, 8.263, 18.839], [4.906, 6.211, 15.769], [10.13, 8.498, 17.395], [7.959, 10.075, 18.698], [11.495, 1.868, 17.878], [0.81, 10.463, 15.305], [2.126, 0.669, 10.258], [10.622, 2.745, 18.795], [7.522, 5.749, 16.743], [6.871, 11.566, 17.013]]}, "notes_on_the_results": {"note": "This is one small cell. Its step scatters from cell to cell by 0.6 to 1.2 V, depending on the layer, so only the mean of many is a prediction. A state's shares are as the DFT code divides it among the atoms, and another division would give other shares. In 30 of the 114 cells in the mean, cutting 3 bonds or fewer would part the two films. The other 84 have a mean shift of −0.62 ± 0.10 V."}, "run_times": ["melt and quench of 2 cells with the learned potential PET-MAD, 64 runs (172 atoms): 2,128 to 6,033 s each on 4 vCPUs (AMD EPYC, Intel Xeon).", "r²SCAN relaxation, 127 runs (172 atoms): 105 to 955 s each on 16 vCPUs (AMD EPYC, Intel Xeon).", "HSE06 single point, 3 runs (172 atoms): 422 to 523 s each on 16 vCPUs (AMD EPYC, Intel Xeon)."]}